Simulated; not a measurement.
{"formula": "BaSrIr2Si2", "space_group": "P4mm", "property": "orbital make-up of the electronic states", "method": {"name": "r²SCAN+rVV10, with Löwdin's projections of the states", "program": "our DFT code", "known_error": "In our tests on 61 crystals, our DFT code and VASP agreed within 0.05 eV on a centre and 1 point on a share nine times in ten, but another choice of orbitals often changes a share by 10 to 60% of itself, and typically moves a centre by 0.1 eV, or by 0.3 for an early metal's d and 0.7 for a metal's p."}, "notes": ["Our DFT code projects the states on free atoms' orbitals, made orthogonal by Löwdin's method, and our own script averages over energy, so counts and shares are approximate.", "A shell's centre is the mean energy of the middle 80% of its filled states, over all its element's atoms, and its marks are the means around their 10% and 90% points. Its count includes its share of the bonds, so a formally empty shell has one too.", "Energies are from the Fermi level, and states are counted down to −12 eV, or −17 for Ba 5p and Si 3p. A shell may have gaps between its marks, so its centre is a mean and needn't be a level. Weight in a distant band can pull a mark far out, and the centre too.", "Densities of states are of both spins, and are converged to about 5%, except beside narrow peaks and in dips. Those at the Fermi level are averaged over about 0.1 eV, so beside a steep edge they take in its tail.", "The rest of the states lies in shells that aren't named, such as most elements' outer s, or in no orbital, as between the atoms. Most metals' empty p shells aren't projected on, so their neighbours' counts and shares take in part of that weight.", "The empty d shells of Ba and Sr are projected on for the shares, and not for the counts.", "The d shells of Ba and Sr are wide enough to take in part of the neighbours' states, so their weight at the Fermi level can be too high.", "These states are calculated without spin–orbit coupling, which would split Ba 5p and Ir 5d."], "values": {"filled_shells": {"Ba 5p": {"electrons_per_atom": 6.0, "centre_eV": -13.88, "lower_mark_eV": -14.2, "upper_mark_eV": -13.5}, "Ir 5d": {"electrons_per_atom": 8.2, "centre_eV": -3.47, "lower_mark_eV": -6.1, "upper_mark_eV": -1.5}, "Si 3p": {"electrons_per_atom": 3.1, "centre_eV": -3.5, "lower_mark_eV": -6.3, "upper_mark_eV": -0.8}}, "states_at_the_fermi_level_per_eV_per_atom": 0.48, "mean_states_per_eV_per_atom_in_ranges_from_the_fermi_level": {"−1.5 to 0 eV": 0.5, "−0.3 to 0 eV": 0.65, "0 to 0.3 eV": 0.39, "0 to 1.5 eV": 0.51}, "shares_at_the_fermi_level_percent": {"Ba 5d": 26, "Sr 4d": 21, "Ir 5d": 17, "Si 3p": 15, "the rest": 21}, "states_at_the_fermi_level_per_eV_per_atom_of_its_element": {"Ba 5d": 0.76, "Sr 4d": 0.6, "Ir 5d": 0.24, "Si 3p": 0.22}}, "structure": {"cell": {"a": 4.096, "c": 9.261}, "sites": [["Ba", "1a", 0, 0, 0], ["Sr", "1b", 0.5, 0.5, 0.3987], ["Ir", "2c", 0.5, 0, 0.6852], ["Si", "1a", 0, 0, 0.5532], ["Si", "1b", 0.5, 0.5, 0.817]], "relaxed_in": "r²SCAN+rVV10", "starting_structure": "a calculated one from the Open Quantum Materials Database"}, "ground_state": {"method": "r²SCAN+rVV10", "program": "our DFT code", "energy_above_hull_meV_per_atom": 0, "magnetic_order": "none"}, "notes_on_the_results": {"notes": ["Within 1.5 eV of the Fermi level the density of states, per eV and atom and averaged over about 0.1 eV, is highest (0.90) at +1.40 eV. Within 1.5 eV of the Fermi level it is lowest (0.23) at −0.75 eV."]}, "run_times": {"this_property": ["Our DFT code, r²SCAN+rVV10 single point with density of states, 2 runs (6 atoms, 324 k-points, 1,792-point k-mesh for the density of states): 16 to 17 s each on 16 vCPUs (AMD EPYC).", "Of these, the runs added for the analysis of the shells (methods run: r²SCAN+rVV10) used 4.5 vCPU-minutes.", "Of these, the runs added for the analysis of the Fermi level (methods run: r²SCAN+rVV10) used 4.3 vCPU-minutes.", "A calculation may also rest on runs that weren't added for it."]}}